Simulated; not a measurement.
{"formula": "NaInNpBr6", "space_group": "P-31c", "property": "Bader charges", "method": {"name": "r²SCAN+U (U = 1 eV on Np), with Bader's analysis of the density", "program": "our DFT code", "known_error": "In our tests on over 100 crystals, our DFT code's and VASP's mean charges of an element differed by 0.01 e in the median, and by about 0.3 e at most, in perchlorates, where our DFT code's match a calculation with all the electrons."}, "notes": ["A Bader charge is not an oxidation state: in a salt it's usually smaller, and in an alloy it also counts how the atoms share the space.", "Our own script averages the atoms' charges, and gives any maximum of the density on a bond between two like atoms of a non-metal or metalloid to those atoms.", "The values leave out spin–orbit coupling.", "The remaining notes are on the crystal's structure and ground state.", "The ground state's moments on neptunium are the spins alone, without the orbital moments that spin–orbit coupling brings. The real moments on neptunium, and their order, may be quite different, or they may vanish.", "r²SCAN+U can choose the wrong magnetic order, or give one to a crystal that really has none."], "caution": "The crystal's structure or ground state is in some doubt; see the notes after the results.", "values": {"mean_charges_e": {"Na": 0.88, "In": 0.81, "Np": 2.17, "Br": -0.64}, "mean_basin_volumes_Å3": {"Na": 9.8, "In": 32.2, "Np": 19.7, "Br": 43.1}}, "structure": {"cell": {"a": 7.438, "c": 13.799}, "sites": [["Na", "2c", "1/3", "2/3", 0.25], ["In", "2b", 0, 0, 0], ["Np", "2d", "2/3", "1/3", 0.25], ["Br", "12i", 0.0191, 0.3707, 0.6337]], "relaxed_in": "r²SCAN+U (U = 1 eV on Np)", "starting_structure": "a calculated one from the Alexandria database"}, "ground_state": {"method": "r²SCAN+U", "program": "our DFT code", "energy_above_hull_meV_per_atom": 109, "magnetic_order": "antiferromagnetic", "kind_of_order_is_decided_in_this_method": false}, "notes_on_the_results": {"notes": ["The basins leave out 3% of the cell, where the density is under 0.001 electrons per bohr³.", "The remaining notes are on the crystal's structure and ground state.", "The magnetic order is undecided, since the lowest states are too close to rank with confidence. The spins lie 7.4 Å or more apart and hardly couple, so they would be paramagnetic at all but the lowest temperatures.", "The gap depends on the order: in r²SCAN+U and on the same k-points, another state, with a net moment of 3.0 μB per formula unit, has a gap that is 0.08 eV narrower."]}, "run_times": {"this_property": ["Our DFT code, r²SCAN+U single point with Bader charges (18 atoms, 75 k-points, spin-polarised): 86 s on 16 vCPUs (Intel Xeon)."]}}